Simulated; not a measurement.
{"formula": "ThSi2", "space_group": "P6/mmm", "property": "an error bar on a formation energy", "method": {"name": "BEEF-vdW's ensemble, starting from the crystal as relaxed in r²SCAN", "program": "VASP 6.6.1", "settings": {"compare": "elements"}, "run_in": "BEEF-vdW", "as_run": ["Energies in BEEF-vdW, by VASP. Each spread is one standard deviation over its ensemble of functionals, with the structures and densities held.", "The crystal was relaxed again in BEEF-vdW, and its volume fell by 0.2%."], "by_quantity": ["formation energy: BEEF-vdW, with its ensemble's spread"], "in_general": "The crystal, its elements and competing phases are relaxed in BEEF-vdW, which has an ensemble of variants (Wellendorff et al., 2012). All variants are GGAs with the same dispersion, so their spread misses shared errors. Of our 124 nonmagnetic compounds, 65% had a measured enthalpy within one spread. BEEF-vdW's formation enthalpies averaged 0.18 eV per atom too shallow for insulators, 0.12 for carbides, nitrides and borides, and about right for intermetallics. VASP gives the energies, their parts, forces and stresses, and ASE makes the ensemble's members from the parts. Our own scripts step the structures to their minima, take differences between phases, and work out the members' spread and shares.", "caveats": ["Real samples usually lack some of their Si. This is the ideal structure, with none missing."]}, "notes": ["Energies in BEEF-vdW, by VASP. Each spread is one standard deviation over its ensemble of functionals, with the structures and densities held.", "It wasn't set against any competing phase."], "values": {"formation_energy_in_BEEF-vdW_in_eV_per_atom": -0.611, "spread_of_the_formation_energy_over_BEEF-vdW's_ensemble_in_eV_per_atom": 0.181}, "structure": {"cell": {"a": 4.113, "c": 4.182}, "sites": [["Th", "1a", 0, 0, 0], ["Si", "2d", "1/3", "2/3", 0.5]], "relaxed_in": "r²SCAN", "starting_structure": "a measured one from the Crystallography Open Database"}, "notes_on_the_results": {"notes": ["The crystal was relaxed again in BEEF-vdW, and its volume fell by 0.2%.", "Formation energy: −0.611 eV per atom, with a spread of 0.181, from fcc Th (space group Fm-3m) and Si (space group Fd-3m)."], "on_the_method": {"uncertainty_of_the_calculation": {"formation energy": "0.18 eV per atom"}}}, "run_times": {"this_calculation": ["VASP, BEEF-vdW single point (3 atoms, 5×5×5 k-mesh, light settings): 20 s on 16 vCPUs (AMD EPYC).", "The learned potential PET-OMat, finite-difference Hessian to precondition DFT's relaxation, 2 runs (3 atoms): 6 s each on 4 vCPUs (Intel Xeon).", "VASP, BEEF-vdW relaxation, 2 runs (3 atoms, 3 steps): 37 s (448 k-points) and 71 s (13×13×13 k-mesh) on 16 vCPUs (AMD EPYC).", "VASP, BEEF-vdW single point with its error ensemble, 3 runs: from 16 s (1 atom, 15×15×15 k-mesh) to 43 s (3 atoms, 13×13×13 k-mesh) on 16 vCPUs, summing to 84 s.", "Together these used 57 vCPU-minutes."]}}